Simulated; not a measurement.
{"material": "PtGa₂ on CdSe(0001)", "family": "semiconductors under one contact", "design": {"semiconductor": "CdSe", "face": "(0001)", "contact": "PtGa2"}, "name": "PtGa₂ on CdSe(0001)", "semiconductor": "CdSe", "semiconductor_face": "(0001)", "contact": "PtGa2", "contact_structure": "fluorite type", "contact_space_group": "Fm-3m", "spin": "none, so any magnetic order is left out", "terminating_element": null, "segregated_element": null, "method": "Periodic cells of alternating semiconductor and contact, each with two interfaces and its own orientation of the contact, which takes the strain. The learned potential PET-MAD chose each cell's endings and arrangement. Our DFT code then relaxed all but the semiconductor's middle in r²SCAN (PAW, 480 eV). A barrier joins r²SCAN's Fermi level to the bulk's HSE06 band edges through the electrostatic potential in that middle, with spin–orbit coupling in the valence edge. It is the named face's, and the interface energy is the mean of that face's and the opposite one's. The interface energy is against the bulk semiconductor and the strained contact, whose strain energy is the learned potential's, at the chemical potentials given, which are in the middle of any range that is left free, and against the pure element for any added atoms. That with no reservoir has each cell at the potentials that favour it least, of those that the two crystals allow. A relaxation has settled once its forces are under 0.12 eV/Å and the next step promises under 0.03 eV, or once they are under 0.35 eV/Å and two steps have gained under 0.03 eV.", "check_against_measurements": {"summary": "The calculated electron barriers were compared with 84 published values, for cleanly laid metals and a few silicides on 16 semiconductors, and their difference between two semiconductors under one contact was 0.42 eV off (root mean square), or 0.38 eV without two partly finished cases. Diamond, SiC, GaN and ZnO were then set aside, as their barriers had been 0.6 to 1.2 eV off in separate checks of changing the contact, and on the other eleven it was 0.30 eV off, against 0.58 eV for predicting none, with barriers that were 0.16 eV too low on average, and nearly 0.4 eV on ZnS, ZnTe and CdTe. The difference between two contacts on one III–V crystal was worse than predicting none, and so was that between two nitrides or other such compounds on Si or Ge. On Ge, counting a later comparison, six of the seven contacts that were calculated under 0.35 eV measure 0.49 to 0.60. The ordered alloys, InAs, GaSb, AlSb, AlP, BP, BAs, BeTe, CdSe, the polar faces of CdS, compound contacts on any of these but Si and Ge, hole barriers, interface energies and the effect of changing the face are unchecked.", "properties": {"electron barrier": {"bar": "missed, with an error in a change of 0.42 eV, against a bar of 0.40 and 1.50 for predicting no change, once two partly finished cases are counted", "least_change_taken_as_resolved": "0.45 eV"}}, "failed": {"a barrier's change between two contacts on one III–V crystal": "an error in a change of 0.22 eV, against a bar of 0.40 and 0.17 for predicting no change", "a barrier's change between two nitrides or other such compounds on Si or Ge": "an error in a change of 0.36 eV, against a bar of 0.40 and 0.26 for predicting no change"}}, "notes": ["with one cell, the barrier is that of the arrangement found, and another search could give a different one", "on this polar face the barrier is rough, as the potential's slope in the semiconductor's middle is followed in a straight line to the face", "every interface is clean and at 0 K; the search lets the outer 3 to 4 Å of each crystal mix, which for a reactive metal can take up most or all of the contact, as that may be only 11 Å thick", "the search is short and can miss the lowest arrangement, and the barriers have no image lowering or band bending", "the k-mesh is shifted to leave out the zone's centre, so states at a band's very edge aren't sampled; a negative barrier means that the Fermi level lies in the band, and its size is rough", "VASP supplied the band edges' small steps from the k-mesh to the true extrema, and the spin–orbit shift", "the search could add or remove outer atoms, so the element that meets the contact needn't be the one that usually ends this face"], "caution": "Some of these results are doubtful; see the notes after them.", "electron_barrier_eV": -0.01, "hole_barrier_eV": 1.43, "hse06_band_gap_eV": 1.41, "interface_energy_J_per_m2": 0.38, "interface_energy_with_no_reservoir_J_per_m2": 0.91, "values_are": "means over the cells", "cells_without_a_result": 0, "barrier_standard_error_eV": 0.14, "barrier_standard_error_is": "from the 0.14 eV by which such a contact's cells usually scatter", "chemical_potentials_against_the_elements_eV": {"Cd": -0.76, "Se": -0.76, "Pt": -0.95, "Ga": -0.47}, "cells": [{"contact_face": "(111)", "contact_strains_percent": [3.6, 3.6], "area_angstrom2": 49.1, "formula": "Cd21Ga26Pt12Se24", "electron_barrier_eV": -0.01, "hole_barrier_eV": 1.43, "interface_energy_J_per_m2": 0.38, "rough_electron_barrier_at_the_opposite_face_eV": -0.15, "k_mesh": [4, 4, 1], "largest_force_eV_per_angstrom": 0.102, "relaxation_settled": true, "thickest_mixed_layer_angstrom": 0.0, "contact_atoms": 38, "contact_atoms_over_3.6_angstrom_from_the_semiconductors": 30, "structure_from_the_learned_potential": {"lattice_angstrom": [[0.0, 7.528, 0.0], [-6.519, -3.764, 0.0], [2.175, 3.761, 41.058]], "species": ["Ga", "Ga", "Ga", "Ga", "Ga", "Ga", "Pt", "Pt", "Pt", "Ga", "Ga", "Ga", "Se", "Se", "Se", "Cd", "Cd", "Cd", "Se", "Se", "Se", "Cd", "Cd", "Cd", "Se", "Se", "Se", "Cd", "Cd", "Cd", "Se", "Se", "Se", "Cd", "Cd", "Cd", "Se", "Se", "Se", "Cd", "Cd", "Cd", "Se", "Se", "Se", "Cd", "Cd", "Cd", "Se", "Se", "Se", "Cd", "Cd", "Cd", "Se", "Se", "Se", "Ga", "Ga", "Ga", "Ga", "Ga", "Pt", "Pt", "Pt", "Ga", "Ga", "Ga", "Ga", "Ga", "Ga", "Pt", "Pt", "Pt", "Ga", "Ga", "Ga", "Ga", "Ga", "Ga", "Pt", "Pt", "Pt"], "cartesian_positions_angstrom": [[-4.342, 4.993, -18.53], [-2.169, 1.229, -18.533], [-6.515, 1.229, -18.533], [-6.506, 3.766, -16.587], [-4.333, 0.001, -16.587], [-2.16, 3.766, -16.587], [-2.162, 1.256, -16.022], [-4.335, 5.02, -16.019], [-6.508, 1.256, -16.022], [-6.507, -1.254, -15.359], [-2.16, 6.274, -15.359], [-4.334, 2.509, -15.359], [-0.003, 2.516, -12.842], [-2.176, -1.248, -12.842], [-4.349, 2.516, -12.842], [-2.176, 3.77, -11.943], [-4.349, 0.007, -11.943], [-0.003, 0.007, -11.943], [-2.172, 3.767, -9.297], [-4.345, 0.003, -9.297], [-6.518, 3.767, -9.297], [-6.517, -1.251, -8.4], [-2.171, 6.276, -8.4], [-4.344, 2.512, -8.4], [-6.519, -1.255, -5.757], [-2.173, 6.273, -5.757], [-4.346, 2.509, -5.757], [-4.346, 0.0, -4.877], [0.0, 0.0, -4.877], [-2.173, 3.764, -4.877], [-4.346, 0.0, -2.212], [0.0, 0.0, -2.212], [-2.173, 3.764, -2.212], [-6.519, -1.255, -1.332], [-2.173, 6.273, -1.332], [-4.346, 2.509, -1.332], [-6.519, -1.255, 1.332], [-2.173, 6.273, 1.332], [-4.346, 2.509, 1.332], [-4.346, 0.0, 2.212], [0.0, 0.0, 2.212], [-2.173, 3.764, 2.212], [-4.346, 0.0, 4.877], [0.0, 0.0, 4.877], [-2.173, 3.764, 4.877], [-6.519, -1.255, 5.757], [-2.173, 6.273, 5.757], [-4.346, 2.509, 5.757], [-6.532, -1.266, 8.435], [-2.175, 6.278, 8.436], [-4.336, 2.496, 8.436], [0.002, -0.008, 9.267], [-2.174, 3.761, 9.277], [-4.351, -0.008, 9.274], [-6.298, 3.627, 11.949], [-4.592, -0.141, 11.953], [-2.184, 4.037, 11.957], [-4.36, 5.013, 12.798], [-0.008, 5.02, 12.798], [-4.304, 0.014, 14.731], [-2.177, 3.698, 14.73], [-0.048, 0.013, 14.736], [-0.004, 5.005, 15.262], [-4.352, 5.004, 15.263], [-2.177, 1.239, 15.418], [-2.176, 6.232, 16.049], [-6.501, -1.253, 16.049], [-4.369, 2.51, 16.049], [0.002, 4.999, 17.821], [-2.173, 1.233, 17.942], [-4.345, 4.998, 17.822], [-2.175, 6.267, 18.62], [-4.334, 2.478, 18.62], [-0.016, 2.478, 18.619], [-4.372, -0.035, 19.306], [0.025, 7.493, 19.305], [-2.172, 3.772, 19.305], [-2.166, 6.248, 21.163], [-4.337, 2.48, 21.163], [0.004, 2.48, 21.163], [-4.343, -0.032, 21.886], [0.007, 7.496, 21.886], [-2.168, 3.735, 21.885]]}, "structure_relaxed_in_r2scan": {"lattice_angstrom": [[0.0, 7.528, 0.0], [-6.519, -3.764, 0.0], [2.069, 3.799, 41.106]], "species": ["Ga", "Ga", "Ga", "Ga", "Ga", "Ga", "Pt", "Pt", "Pt", "Ga", "Ga", "Ga", "Se", "Se", "Se", "Cd", "Cd", "Cd", "Se", "Se", "Se", "Cd", "Cd", "Cd", "Se", "Se", "Se", "Cd", "Cd", "Cd", "Se", "Se", "Se", "Cd", "Cd", "Cd", "Se", "Se", "Se", "Cd", "Cd", "Cd", "Se", "Se", "Se", "Cd", "Cd", "Cd", "Se", "Se", "Se", "Cd", "Cd", "Cd", "Se", "Se", "Se", "Ga", "Ga", "Ga", "Ga", "Ga", "Pt", "Pt", "Pt", "Ga", "Ga", "Ga", "Ga", "Ga", "Ga", "Pt", "Pt", "Pt", "Ga", "Ga", "Ga", "Ga", "Ga", "Ga", "Pt", "Pt", "Pt"], "cartesian_positions_angstrom": [[-4.292, 4.989, -18.518], [-2.116, 1.221, -18.513], [-6.459, 1.226, -18.513], [-6.537, 3.776, -16.611], [-4.364, 0.011, -16.61], [-2.195, 3.778, -16.596], [-2.191, 1.269, -16.001], [-4.364, 5.03, -16.01], [-6.54, 1.264, -16.001], [-6.519, -1.253, -15.37], [-2.18, 6.278, -15.374], [-4.352, 2.515, -15.374], [-0.015, 2.522, -12.837], [-2.183, -1.241, -12.844], [-4.36, 2.517, -12.844], [-2.187, 3.776, -11.964], [-4.356, 0.008, -11.961], [-0.008, 0.011, -11.961], [-2.178, 3.771, -9.297], [-4.35, 0.006, -9.294], [-6.523, 3.77, -9.294], [-6.524, -1.248, -8.42], [-2.177, 6.279, -8.419], [-4.35, 2.516, -8.419], [-6.519, -1.255, -5.757], [-2.173, 6.273, -5.757], [-4.346, 2.509, -5.757], [-4.346, 0.0, -4.877], [0.0, 0.0, -4.877], [-2.173, 3.764, -4.877], [-4.346, 0.0, -2.212], [0.0, 0.0, -2.212], [-2.173, 3.764, -2.212], [-6.519, -1.255, -1.332], [-2.173, 6.273, -1.332], [-4.346, 2.509, -1.332], [-6.519, -1.255, 1.332], [-2.173, 6.273, 1.332], [-4.346, 2.509, 1.332], [-4.346, 0.0, 2.212], [0.0, 0.0, 2.212], [-2.173, 3.764, 2.212], [-4.346, 0.0, 4.877], [0.0, 0.0, 4.877], [-2.173, 3.764, 4.877], [-6.519, -1.255, 5.757], [-2.173, 6.273, 5.757], [-4.346, 2.509, 5.757], [-6.53, -1.266, 8.404], [-2.174, 6.279, 8.404], [-4.337, 2.498, 8.405], [0.001, -0.007, 9.263], [-2.173, 3.759, 9.262], [-4.347, -0.008, 9.261], [-6.227, 3.585, 11.899], [-4.596, -0.187, 11.901], [-2.146, 4.057, 11.902], [-4.318, 4.986, 12.796], [0.033, 4.993, 12.796], [-4.276, 0.011, 14.779], [-2.161, 3.674, 14.779], [-0.059, 0.019, 14.768], [0.016, 5.002, 15.258], [-4.338, 4.99, 15.258], [-2.163, 1.233, 15.495], [-2.168, 6.211, 16.079], [-6.476, -1.251, 16.08], [-4.377, 2.512, 16.09], [0.01, 4.987, 17.854], [-2.166, 1.232, 18.003], [-4.332, 4.997, 17.854], [-2.17, 6.26, 18.629], [-4.341, 2.487, 18.637], [-0.004, 2.484, 18.631], [-4.38, -0.021, 19.373], [0.003, 7.505, 19.376], [-2.19, 3.774, 19.374], [-2.191, 6.266, 21.164], [-4.362, 2.497, 21.169], [-0.021, 2.496, 21.165], [-4.386, -0.006, 21.928], [-0.026, 7.521, 21.933], [-2.207, 3.769, 21.929]]}}], "notes_on_the_results": {"notes": ["in cell 1 the two interfaces together are rich in the semiconductor's anions, as the search could choose among a face's endings and add atoms; a real contact with fewer to draw on could have another barrier", "at electron barriers under 0.16 eV the Fermi level is inside r²SCAN's own conduction band, whose electrons may hold the barrier up", "the search could add or remove atoms at the chemical potentials given, as if from a reservoir, and the interface energy includes what that gained; had the two crystals been their only source, with pure elements left over, the same cells would give 0.91 J/m², or less if those elements reacted in turn", "the calculated gap is 0.2 to 0.4 eV narrower than the measured one"]}, "run_times": ["structure search with the learned potential PET-MAD (83 atoms): 647 s on 16 vCPUs (AMD EPYC).", "r²SCAN relaxation in our DFT code (83 atoms): 83 s on 16 vCPUs (AMD EPYC).", "r²SCAN single point in our DFT code (83 atoms): 328 s on 16 vCPUs (AMD EPYC)."]}